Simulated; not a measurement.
{"formula": "Al2GeO5", "space_group": "P-1", "property": "large polarons", "method": {"name": "r²SCAN, by Fröhlich's model and Feynman's solution of it, from the band masses, the Born charges and the vibrations at Γ", "program": "dft", "known_error": "In our tests on six simple semiconductors and halides, the electrons' coupling lay within 20% of the value that follows from measurements in five (listed by Devreese, arXiv:cond-mat/0004497) and was half of it in CuCl (whose measured phonon we took from memory), and holes, edges of d or f bands and compounds of Pb, Bi or Po weren't tested."}, "notes": ["Masses are in electron masses, at the polar phonons' energy from each band edge, and α is the Fröhlich coupling. The model leaves out short-range forces, which can trap a carrier whatever its α.", "Here k is in the reciprocal vectors of the cell that is given.", "The remaining notes are on the crystal's structure and ground state.", "The gap in r²SCAN is typically 20 to 30% too narrow, by our tests."], "values": {"electron_frohlich_coupling": 1.59, "electron_polaron_binding_meV": 154, "electron_polaron_mass_m_e": 0.6, "hole_frohlich_coupling": 4.29, "hole_polaron_binding_meV": 432, "hole_polaron_mass_m_e": null, "mean_longitudinal_polar_phonon_meV": 95}, "structure": {"cell": {"a": 5.641, "b": 7.262, "c": 8.03, "alpha": 73.91, "beta": 89.86, "gamma": 78.86}, "sites": [["Al", "2i", 0.0446, 0.3177, 0.2971], ["Al", "2i", 0.1409, 0.9025, 0.3898], ["Al", "2i", 0.3392, 0.1078, 0.0885], ["Al", "2i", 0.4484, 0.7083, 0.6974], ["Ge", "2i", 0.2059, 0.7015, 0.066], ["Ge", "2i", 0.309, 0.2944, 0.6679], ["O", "2i", 0.048, 0.2918, 0.0597], ["O", "2i", 0.0583, 0.2833, 0.5475], ["O", "2i", 0.1367, 0.8826, 0.631], ["O", "2i", 0.1639, 0.8989, 0.159], ["O", "2i", 0.2519, 0.5117, 0.7326], ["O", "2i", 0.258, 0.4882, 0.2438], ["O", "2i", 0.3215, 0.1185, 0.3183], ["O", "2i", 0.3732, 0.1029, 0.8625], ["O", "2i", 0.4425, 0.7256, 0.4607], ["O", "2i", 0.4465, 0.7171, 0.9284]], "relaxed_in": "r²SCAN", "starting_structure": "a guess, made by putting other elements into another crystal's structure, and relaxing or resizing it with learned potentials"}, "ground_state": {"method": "r²SCAN", "program": "dft", "energy_above_hull_meV_per_atom": 0, "magnetic_order": "none"}, "notes_on_the_results": {"notes": ["ε∞ is 3.16 and ε₀ is 8.62, and 1/ε∞ − 1/ε₀, as a mean over directions, is 0.200. The longitudinal polar modes that screen most lie between 65 and 115 meV.", "Electrons, at Γ: the conductivity mass is 0.44, and α uses ⟨√m⟩² = 0.43. Summed over the polar modes, α is 1.59, and with a mean phonon of 95 meV the length √(ħ/2mω) is 9.7 Å. The polaron is bound by 154 meV, and its mass is 0.60.", "Holes, at a point near k = (−0.28, 0.22, 0.19): the conductivity mass is 3.4, and α uses ⟨√m⟩² = 3.1. Summed over the polar modes, α is 4.29, and with a mean phonon of 95 meV the length √(ħ/2mω) is 3.6 Å. The polaron is bound by 432 meV, and its mass is 12. With the band's anisotropy, the coupling adds to the polaron's mass, to first order, as α = 5.06 would in a round band. By direction and band, the masses run from about 1.4 to 8.4 or more, so one mass stands for them only roughly. So heavy a carrier, with so short a length, may really be a small polaron, which this model doesn't describe. The band is no ellipsoid, and by a rough estimate its warping could change the polaron's mass by over a fifth. So the polaron's mass counts as no value.", "Each band within 0.12 eV of an edge is calculated out to 0.4 Å⁻¹ from it, and interpolated smoothly between the calculated directions. The conductivity mass is from the carriers' mean squared speed in those bands, by Boltzmann's weights. Their kT is set to two fifths of the phonons' energy, so that a parabolic band's current would be carried at that energy.", "For the coupling and the range of masses, a band is taken as a parabola in each direction, which understates α and the polaron's mass where it flattens further out. Where it doesn't reach the phonons' energy, the parabola is fitted where it comes nearest to that, and is rough. In the coupling, a split-off band counts by its Boltzmann factor at 300 K, or is left out if it's over 0.04 eV away and flat in some direction. A polaron's mass is the conductivity mass times the factor that Feynman's whole solution gives for the ellipsoid that best fits its band."]}, "run_times": {"this_property": ["r²SCAN DFPT Γ-point phonons, permittivity and Born charges with their ground state (32 atoms, 36 k-points, further k-points of its own for the field's response): 1.8 min on 16 vCPUs (AMD EPYC).", "r²SCAN single point with band energies, 3 runs (32 atoms, 36 k-points): from 8 s (bands at 1 k-point) to 31 s (bands at 393 k-points) on 16 vCPUs (AMD EPYC), summing to 60 s.", "Together these used 44 vCPU-minutes."]}}